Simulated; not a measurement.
{"formula": "Zn2P2O7", "space_group": "C2/m", "property": "Seebeck coefficient against doping and temperature", "of": {"carriers": "holes"}, "method": {"name": "Boltzmann equation at a constant relaxation time, on HSE06's bands with spin–orbit coupling, as our own script fitted them to its levels and r²SCAN's", "program": "The DFT code and BoltzTraP2 26.3.1"}, "notes": ["BoltzTraP2 interpolated the bands from 264 k-points that symmetry leaves distinct, and misses further points near the edges by about 1 meV.", "Each mass is that of one parabolic band with as many holes and the same conductivity or Seebeck coefficient.", "The values without an axis are for grains of all orientations side by side. In so low a symmetry the axes are the conductivity's principal ones, which are found anew at each doping and temperature.", "While one sign of carrier conducts, the coefficient depends on how the relaxation time changes with energy, and not on its length. The second set of values has scattering in proportion to the density of states, which in doped crystals missed measurements by more, nearly always falling short, and sometimes had the wrong sign.", "The highest power factor is sought among the dopings of 10¹⁷ to 10²¹ per cm³ that give the coefficient the carriers' own sign, and leave the Fermi level within 0.5 eV of the gap.", "Doping only moves the Fermi level in the static crystal's bands, which is crude at 10²¹ per cm³. Phonon drag and polarons are left out, and whether the crystal can be so doped or so heated isn't calculated.", "The remaining notes are on the crystal's structure and ground state.", "A real form can lie above another if it is made at high pressure or temperature. DFT can also misrank two forms, as r²SCAN puts rutile above anatase, and hcp Co above bcc.", "The gap in r²SCAN is typically 20 to 30% too narrow, by our tests."], "caution": "Some of these results are doubtful; see the notes after them.", "structure": {"cell": {"a": 6.564, "b": 8.264, "c": 4.512, "beta": 104.86}, "sites": [["Zn", "4g", 0, 0.3094, 0], ["P", "4i", 0.2157, 0, 0.4071], ["O", "2c", 0, 0, 0.5], ["O", "4i", 0.382, 0, 0.7136], ["O", "8j", 0.2224, 0.153, 0.222]], "relaxed_in": "r²SCAN", "starting_structure": "a calculated one from the Materials Project"}, "values": {"net_doping_per_cm3": [1e+18, 1e+19, 1e+20, 1e+21], "seebeck_coefficient_microvolt_per_K": {"300 K": [564, 367, 178, 49], "600 K": [652, 454, 259, 96], "900 K": [710, 512, 316, 141]}, "seebeck_coefficient_with_scattering_by_density_of_states_microvolt_per_K": {"300 K": [517, 321, 139, 18], "600 K": [600, 402, 209, 39], "900 K": [649, 451, 255, 71]}, "seebeck_coefficient_by_axis_microvolt_per_K": {"best conducting": {"300 K": [564, 367, 179, 50], "600 K": [653, 455, 260, 96], "900 K": [709, 511, 315, 138]}, "second": {"300 K": [559, 362, 173, 43], "600 K": [643, 445, 250, 85], "900 K": [696, 498, 302, 124]}, "third": {"300 K": [585, 387, 197, 60], "600 K": [679, 481, 286, 126], "900 K": [752, 554, 358, 188]}}, "conductivity_over_relaxation_time_1e18_per_ohm_m_s": {"300 K": [0.02, 0.2, 2.0, 17], "600 K": [0.018, 0.18, 1.8, 15], "900 K": [0.015, 0.15, 1.5, 12]}, "conductivity_over_relaxation_time_by_axis_1e18_per_ohm_m_s": {"best conducting": {"300 K": [0.031, 0.31, 3.0, 26], "600 K": [0.028, 0.28, 2.8, 23], "900 K": [0.023, 0.23, 2.2, 18]}, "second": {"300 K": [0.024, 0.24, 2.3, 18], "600 K": [0.021, 0.21, 2.0, 15], "900 K": [0.016, 0.16, 1.6, 12]}, "third": {"300 K": [0.0053, 0.053, 0.55, 6.2], "600 K": [0.0057, 0.057, 0.58, 5.8], "900 K": [0.0055, 0.055, 0.55, 5.2]}}, "fermi_level_below_the_valence_band_top_eV": {"300 K": [-0.11, -0.05, 0.03, 0.19], "600 K": [-0.27, -0.15, -0.02, 0.17], "900 K": [-0.46, -0.28, -0.1, 0.12]}, "conductivity_mass_in_electron_masses": {"300 K": [1.4, 1.4, 1.4, 1.7], "600 K": [1.5, 1.6, 1.6, 1.9], "900 K": [1.9, 1.9, 1.9, 2.4]}, "seebeck_mass_in_electron_masses": {"300 K": [1.7, 1.7, 1.7, 1.6], "600 K": [1.7, 1.7, 1.7, 1.7], "900 K": [1.8, 1.8, 1.8, 1.9]}, "highest_power_factor_over_relaxation_time_1e10_W_per_m_K2_s": {"300 K": 6.5, "600 K": 16, "900 K": 24}, "doping_at_that_power_factor_per_cm3": {"300 K": 2e+20, "600 K": 4e+20, "900 K": 7e+20}, "seebeck_coefficient_at_that_power_factor_microvolt_per_K": {"300 K": 145, "600 K": 153, "900 K": 164}, "gap_of_these_bands_eV": 5.93}, "ground_state": {"method": "r²SCAN", "program": "dft", "energy_above_hull_meV_per_atom": 10, "magnetic_order": "none"}, "notes_on_the_results": {"notes": ["The bands are r²SCAN's, corrected by a fit to HSE06's own levels at 57 k-points. Near the edges the fit misses a point that is left out of it by about 2 meV, on average.", "The bands have a gap of 5.93 eV, against a gap of 4.56 eV in r²SCAN with spin–orbit coupling.", "Within 0.3 eV of their top, the valence bands have maxima at the zone-boundary point k = (0, 0, 0.5) (one valley). Here k is in the reciprocal axes of the conventional cell. Valleys with a barrier of under 15 meV between them count as one.", "The remaining notes are on the crystal's structure and ground state.", "The crystal lies 10 meV per atom above another structure of this formula, one from the Materials Project in space group Pbcm.", "Another structure of this formula, a measured one (COD 2310787) in space group C2/c, lies 7 meV per atom below the crystal."], "on_the_method": {"known_error": "In our only tests with gaps over 1 eV in r²SCAN, on three oxides and TiCoSb, whose gaps reach 2.2 eV, it fell short of all 14 measured coefficients, typically by a third."}}, "run_times": {"this_property": ["r²SCAN+SOC single point with band energies, 5 runs (11 atoms, 80 k-points): from 6 s (bands at 10 k-points) to 21 s (bands at 151 k-points) on 16 vCPUs (AMD EPYC), summing to 63 s.", "Gaussian-process model of a hybrid's correction to the bands, 3 runs: 1 s each on 4 vCPUs (Intel Xeon), summing to 3 s.", "HSE06+SOC single point with band energies, 2 runs (11 atoms, 45 k-points, light settings): 67 s (bands at 18 k-points) and 69 s (bands at 23 k-points) on 16 vCPUs (AMD EPYC).", "BoltzTraP2, band interpolation and Boltzmann transport (11 atoms, 6 bands, 264 irreducible k-points): 6 s on 4 vCPUs (Intel Xeon).", "BoltzTraP2, band interpolation and search for valleys (11 atoms, 6 bands, 264 irreducible k-points): 3 s on 4 vCPUs (Intel Xeon).", "Together these used 54 vCPU-minutes."]}}